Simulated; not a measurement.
{"formula": "Si", "space_group": "Fd-3m", "property": "the elastic constants, and the bulk, shear and Young's moduli", "method": {"name": "small strains, starting from the crystal as relaxed in rev-vdW-DF2", "program": "VASP 6.6.1", "run_in": "rev-vdW-DF2", "as_run": ["VASP strained the relaxed crystal, in rev-vdW-DF2."], "in_general": "The cell is strained slightly along each independent direction, its atoms are relaxed, and the elastic constants are read from the stresses, in the ground state's own method and magnetic order. The moduli are Hill's means for a dense polycrystal at 0 K. They say how a perfect crystal gives at first, and nothing of when it yields or breaks. Our DFT code, VASP or ABINIT gives the forces and stresses, and our own scripts fit the constants to them. Outside our DFT code they also relax the atoms, and they correct VASP's stress for its cutoff."}, "notes": ["VASP strained the relaxed crystal, in rev-vdW-DF2."], "structure": {"origin_choice": 2, "cell": {"a": 5.457}, "sites": [["Si", "8a", 0.125, 0.125, 0.125]], "relaxed_in": "rev-vdW-DF2", "starting_structure": "a measured one from the Crystallography Open Database"}, "values": {"bulk_modulus_in_GPa": 90, "shear_modulus_in_GPa": 62, "Young's_modulus_in_GPa": 152}, "notes_on_the_results": {"notes": ["Elastic constants in GPa (atoms relaxed under strains of about 1%): C₁₁ = 153, C₁₂ = 58.7, C₄₄ = 75.2.", "A polycrystal, by Hill's mean: bulk modulus 90.3 GPa, shear modulus 62.5 GPa, Young's modulus 152 GPa, Poisson's ratio 0.22."]}, "run_times": {"this_calculation": ["The learned potential PET-OMat, finite-difference Hessian to precondition DFT's relaxation, 2 runs (2 atoms): 12 to 13 s each on 4 vCPUs (AMD EPYC).", "VASP, rev-vdW-DF2 relaxation in a fixed cell for the elastic constants, 2 runs (2 atoms, 11×11×11 k-mesh, 2 steps): 26 to 56 s each on 16 vCPUs (AMD EPYC).", "Together these used 24 vCPU-minutes."]}}